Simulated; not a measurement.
{"formula": "Ba2GeN", "space_group": "Pnma", "property": "plasma frequency and Fermi velocity", "method": {"name": "r²SCAN+rVV10", "program": "The DFT code and BoltzTraP2 26.3.1", "known_error": "In our tests on 28 metals, its plasma frequencies missed the measured ones by 13% in the median and were mostly too high, most of all in the magnets Fe and FeSn, at 1.7 and 2.6 times the measured."}, "notes": ["BoltzTraP2 interpolated the bands from 230 irreducible k-points. The sums over the Fermi surface are at 300 K, without spin–orbit coupling. The plasma frequency is Drude's, unscreened. All electrons are taken to have one mean free path λ, which isn't calculated. Correlations that make electrons heavier are left out.", "These are the figures of the magnetic order that is given, and can change much with that order."], "caution": "The crystal's structure or ground state is in some doubt; see the notes after the results.", "values": {"plasma_frequency_eV": 1.96, "rms_fermi_velocity_1e5_m_per_s": 2.3, "resistivity_times_mean_free_path_1e-16_ohm_m2": 31.8, "lowest_plasma_frequency_eV": 1.94, "highest_plasma_frequency_eV": 1.97, "resistivity_times_mean_free_path_along_best_axis_1e-16_ohm_m2": 30.5, "resistivity_times_mean_free_path_along_worst_axis_1e-16_ohm_m2": 34.1, "spin_polarisation_of_current_percent": -19}, "structure": {"cell": {"a": 7.7, "b": 5.667, "c": 10.092}, "sites": [["Ba", "4c", 0.0267, 0.25, 0.2036], ["Ba", "4c", 0.1615, 0.25, 0.5742], ["Ge", "4c", 0.2326, 0.25, 0.9041], ["N", "4c", 0.3461, 0.25, 0.069]], "relaxed_in": "r²SCAN+rVV10", "starting_structure": "a calculated one from the Alexandria database"}, "ground_state": {"method": "r²SCAN+rVV10", "program": "dft", "energy_above_hull_meV_per_atom": 25, "magnetic_order": "ferromagnetic", "kind_of_order_is_decided_in_this_method": false}, "notes_on_the_results": {"notes": ["The plasma frequency is 1.97 eV along c, 1.95 along b and 1.94 along a, with a root mean square of 1.96.", "The resistivity times λ is 30.5 × 10⁻¹⁶ Ω m² along b, 31.0 along a and 34.1 along c, with a harmonic mean of 31.8.", "The mean plasma frequency is 1.24 eV for the majority spin and 1.51 eV for the minority spin, which add in squares. In these sums the two spins have 0.30 and 0.46 states per eV and atom, with root-mean-square velocities of 2.34 and 2.28 × 10⁵ m/s. With one relaxation time, the current's spin polarisation is 19%, in favour of the minority spin.", "The remaining notes are on the crystal's structure and ground state.", "The magnetic order is undecided, since the lowest states are too close to rank with confidence. DFT often gives a metal weak moments that the real one lacks, so this one's may not be real."]}, "run_times": {"this_property": ["r²SCAN+rVV10 single point with band energies, 5 runs (16 atoms, 210 k-points, spin-polarised): from 43 s (bands at 40 k-points) to 1.8 min (bands at 320 k-points) on 16 vCPUs (AMD EPYC), summing to 5.9 min.", "BoltzTraP2, band interpolation and Boltzmann transport, 3 runs (16 atoms, 14 bands): from 3 s (40 irreducible k-points) to 4 s (230 irreducible k-points) on 4 vCPUs (AMD EPYC), summing to 10 s.", "Together these used 95 vCPU-minutes."]}}